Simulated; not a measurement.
{"formula": "CaCu2S2", "space_group": "I4_1/amd", "property": "refractive index and optical absorption", "method": {"name": "r²SCAN by independent particles, moved to HSE06's gap, without excitons, local fields, phonons or spin–orbit coupling", "program": "dft", "known_error": "In our tests on 54 crystals with direct gaps over 1.2 eV, it missed the refractive index measured below the gap by 3% on average, while Abbe numbers were about a quarter too high, and absorption near the edge was often only half the measured."}, "notes": ["The onsets share the error of HSE06's gap. In our tests on 80 compounds of Cu or Ag, HSE06 missed the measured gap by 0.35 eV on average, and was usually too narrow.", "The remaining notes are on the crystal's structure and ground state.", "r²SCAN puts Cu's and Ag's filled d levels too high, so such a compound's gap is typically 0.6 to 1.1 eV too narrow, and can close."], "caution": "The crystal's structure or ground state is in some doubt; see the notes after the results.", "values": {"refractive_index_at_long_wavelengths": 2.43, "electronic_permittivity": 5.89, "refractive_index_at_589_nm": 2.61, "refractive_index_at_589_nm_by_polarisation": {"across c": 2.63, "along c": 2.57}, "birefringence_at_long_wavelengths": 0.01, "birefringence_at_589_nm": 0.054, "abbe_number": 8.5, "onset_of_direct_absorption_at_1_per_μm_eV": 2.77, "onset_above_band_gap_eV": 0.02, "onset_of_direct_absorption_at_10_per_μm_eV": 3.11, "direct_absorption_at_589_nm_per_μm": 0, "efficiency_of_an_ideal_solar_cell_0.5_μm_thick_by_direct_absorption_percent": 7.4}, "structure": {"origin_choice": 2, "cell": {"a": 5.788, "c": 11.76}, "sites": [["Ca", "4a", 0, 0.75, 0.125], ["Cu", "8d", 0, 0, 0.5], ["S", "8e", 0, 0.25, 0.1151]], "relaxed_in": "r²SCAN", "starting_structure": "a calculated one from the Alexandria database"}, "ground_state": {"method": "r²SCAN", "program": "dft", "energy_above_hull_meV_per_atom": 69, "magnetic_order": "none"}, "notes_on_the_results": {"notes": ["Every transition is moved up by 0.91 eV, which makes the least direct gap 2.75 eV, as in HSE06. That is also its band gap.", "The transition across r²SCAN's least direct gap, at Γ, is allowed: its Kane energy 2|p|²/m is 3.62 eV, as a mean over polarisations (5.4 across c and 0.00 along c). That is summed over the 2 transitions within about 0.03 eV of the lowest.", "Some polarisation reaches 1 per μm at 2.76 eV, and at 3.05 eV all of them do, a spread of 0.29 eV. By axis, it is first reached at 2.76 eV across c and 3.05 eV along c.", "Up to 10 eV, the mean ε₂, smoothed by 0.1 eV, has peaks of 7.8 at 5.0 eV and 7.0 at 7.7 eV.", "Sunlight (AM1.5G) offers 3.5 mA/cm² above the band gap of 2.75 eV, of which a film 500 nm thick on a mirror, with no reflection at its front, absorbs 3.3. With only the radiative loss of a perfect absorber with that gap, a film's efficiency would be 7.4%.", "The remaining notes are on the crystal's structure and ground state.", "Another structure of this formula, a measured one (COD 4001658) in space group P-3m1, lies 52 meV per atom below the crystal."]}, "run_times": {"this_property": ["HSE06 single point with band energies (10 atoms, 75 k-points, bands at 4 k-points): 19 s on 16 vCPUs (AMD EPYC).", "r²SCAN single point with independent-particle optics (10 atoms, 75 k-points, 109 bands, k·p interpolation between the k-points): 54 s on 4 vCPUs (AMD EPYC).", "r²SCAN single point with independent-particle optics (10 atoms, 75 k-points, 1 k-point for the optics, 27 empty bands): 9 s on 4 vCPUs (AMD EPYC).", "Together these used 9.3 vCPU-minutes."]}}